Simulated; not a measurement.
{"formula": "Mn5O8", "space_group": "R-3m", "property": "band gap", "method": {"name": "HSE06, without phonons or spin–orbit coupling", "program": "dft", "known_error": "In our tests on 44 magnetic insulators of 3d metals, HSE06 missed the measured gap, mostly an edge of absorption, by 0.7 eV on average, and was usually too wide."}, "notes": ["The least direct gap is taken within one spin.", "HSE06 can hold up moments and open a false gap in a compound that is really a metal, as many with one d electron or a mixed valence are.", "Coordinates of k are in the reciprocal axes of the conventional cell.", "The remaining notes are on the crystal's structure and ground state.", "r²SCAN+U can choose the wrong magnetic order, or give one to a crystal that really has none."], "caution": "The crystal's structure or ground state is in some doubt; see the notes after the results.", "values": {"band_gap_eV": 1.12, "gap_type": "between opposite spins", "valence_top_at": "zone-boundary point k = (0.5, 0, 0.5)", "conduction_bottom_at": "zone-boundary point k = (0, 0.5, 1)", "least_direct_gap_eV": 1.92, "least_direct_gap_at": "zone-boundary point k = (0.5, 0, 0.5)", "sizes_of_the_largest_moments_within_atomic_spheres_μB": {"Mn": 4.28}}, "measured": ["Measured on Mn5O8 (C2/m): ordered moment 3.8 μB (for Mn, 9 K, neutron powder diffraction).", "Measured on Mn5O8 (C2/m): ordered moment 2.4 μB (for Mn, 9 K, neutron powder diffraction)."], "structure": {"cell": {"a": 5.861, "c": 15.595}, "sites": [["Mn", "3a", 0, 0, 0], ["Mn", "3b", 0, 0, 0.5], ["Mn", "9d", 0.5, 0, 0.5], ["O", "6c", 0, 0, 0.2287], ["O", "18h", 0.1506, 0.8494, 0.1011]], "relaxed_in": "r²SCAN+U (U = 1.7 eV on Mn)", "starting_structure": "a calculated one from the Alexandria database"}, "ground_state": {"method": "r²SCAN+U", "program": "dft", "energy_above_hull_meV_per_atom": 100, "band_gap_eV": 0.14, "magnetic_order": "ferrimagnetic", "kind_of_order_is_decided_in_this_method": false}, "notes_on_the_results": {"notes": ["The valence top is in the minority spin, and the conduction bottom in the other.", "The remaining notes are on the crystal's structure and ground state.", "The crystal lies 100 meV per atom above another structure of this formula, a measured one (COD 1514100) in space group C2/m.", "The magnetic order is undecided, since the runs disagree on how the lowest states rank."]}, "run_times": {"this_property": ["HSE06 single point with band energies, 2 runs (13 atoms, 4×4×4 k-mesh, spin-polarised): 14 s (bands at 1 k-point) and 23 s (bands at 5 k-points) on 16 vCPUs (AMD EPYC)."]}}